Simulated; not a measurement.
{"formula": "BaRu4Sb12", "space_group": "Im-3", "property": "orbital make-up of the electronic states", "method": {"name": "r²SCAN, with Löwdin's projections of the states", "program": "our DFT code", "known_error": "In our tests on 61 crystals, our DFT code and VASP agreed within 0.05 eV on a centre and 1 point on a share nine times in ten, but another choice of orbitals often changes a share by 10 to 60% of itself, and typically moves a centre by 0.1 eV, or by 0.3 for an early metal's d and 0.7 for a metal's p."}, "notes": ["Our DFT code projects the states on free atoms' orbitals, made orthogonal by Löwdin's method, and our own script averages over energy, so counts and shares are approximate.", "A shell's centre is the mean energy of the middle 80% of its filled states, over all its element's atoms, and its marks are the means around their 10% and 90% points. Its count includes its share of the bonds, so a formally empty shell has one too.", "Energies are from the Fermi level, and states are counted down to −12 eV, or −17 for Ba 5p, Sb 5s and Sb 5p. A shell may have gaps between its marks, so its centre is a mean and needn't be a level. Weight in a distant band can pull a mark far out, and the centre too.", "Densities of states are of both spins, and are converged to about 5%, except beside narrow peaks and in dips. Those at the Fermi level are averaged over about 0.1 eV, so beside a steep edge they take in its tail.", "The rest of the states lies in shells that aren't named, such as most elements' outer s, or in no orbital, as between the atoms. Most metals' empty p shells aren't projected on, so their neighbours' counts and shares take in part of that weight.", "The empty d shell of Ba is projected on for the shares, and not for the counts.", "The d shell of Ba is wide enough to take in part of the neighbours' states, so its weight at the Fermi level can be too high.", "These states are calculated without spin–orbit coupling, which would split Ba 5p and Sb 5p."], "values": {"filled_shells": {"Ba 5p": {"electrons_per_atom": 6.0, "centre_eV": -13.5, "lower_mark_eV": -13.5, "upper_mark_eV": -12.5}, "Ru 4d": {"electrons_per_atom": 7.7, "centre_eV": -1.7, "lower_mark_eV": -4.2, "upper_mark_eV": -0.4}, "Sb 5s": {"electrons_per_atom": 1.7, "centre_eV": -8.98, "lower_mark_eV": -11.1, "upper_mark_eV": -5.0}, "Sb 5p": {"electrons_per_atom": 3.3, "centre_eV": -2.68, "lower_mark_eV": -6.5, "upper_mark_eV": -0.5}}, "states_at_the_fermi_level_per_eV_per_atom": 0.38, "mean_states_per_eV_per_atom_in_ranges_from_the_fermi_level": {"−1.5 to 0 eV": 1.11, "−0.3 to 0 eV": 1.05, "0 to 0.3 eV": 0.34, "0 to 1.5 eV": 0.078}, "shares_at_the_fermi_level_percent": {"Sb 5p": 55, "Ru 4d": 39, "Ba 5d": 1, "Sb 5s": 1, "the rest": 4}, "states_at_the_fermi_level_per_eV_per_atom_of_its_element": {"Ba 5d": 0.088, "Ru 4d": 0.62, "Sb 5s": 0.007, "Sb 5p": 0.29}}, "structure": {"cell": {"a": 9.378}, "sites": [["Ba", "2a", 0, 0, 0], ["Ru", "8c", 0.25, 0.25, 0.25], ["Sb", "24g", 0, 0.1596, 0.3444]], "relaxed_in": "r²SCAN", "starting_structure": "a calculated one from the Materials Project"}, "ground_state": {"method": "r²SCAN", "program": "our DFT code", "energy_above_hull_meV_per_atom": 0, "magnetic_order": "none"}, "notes_on_the_results": {"notes": ["Within 1.5 eV of the Fermi level the density of states, per eV and atom and averaged over about 0.1 eV, is highest (1.49) at −1.00 eV. It stays above half of that from −2.88 to −0.08 eV. Unaveraged, it is under 0.002, as in a gap or a very light band, from about +0.94 to +1.54 eV.", "The remaining notes are on the crystal's structure and ground state.", "The ground state's Fermi level lies about 1.1 eV below a gap of about 0.5 eV, with 2 holes between them for every 17 atoms."]}, "run_times": {"this_property": ["Our DFT code, r²SCAN single point with density of states, 2 runs (17 atoms, 6×6×6 k-mesh, 10×10×10 k-mesh for the density of states): 26 to 32 s each on 16 vCPUs (AMD EPYC).", "Of these, the runs added for the analysis of the shells (methods run: r²SCAN) used 8.5 vCPU-minutes.", "Of these, the runs added for the analysis of the Fermi level (methods run: r²SCAN) used 6.9 vCPU-minutes.", "A calculation may also rest on runs that weren't added for it."]}}